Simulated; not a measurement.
{"formula": "Nb4Ni", "space_group": "Fmmm", "property": "relaxed structure and formation energy", "method": {"name": "r²SCAN", "program": "dft", "known_error": "On alloys and other crystals with few anions or none in our tests, it missed measured formation enthalpies by 0.05 eV per atom and volumes by 1.5% on average. Its competing phases and elements may have used any of our builds. Put on one zero, their energies agreed within 0.13 meV per atom in nine of ten, but about one magnetic run in fifty ended in another state."}, "notes": ["A learned potential took the relaxation's first steps, and DFT finished it. No distortion of lower symmetry was looked for, except any that an order of spins or orbitals brings, so the crystal may be unstable against one.", "The hull is built from a list of measured and predicted phases of these elements, in the same method. Most of those were relaxed by a learned potential and then loosely by DFT, which in a few left the potential's cell as it was.", "In our tests the cohesive energies of 22 transition metals missed by 0.4 eV per atom on average, and a compound carries its elements' errors in proportion.", "The states at the Fermi level are averaged over about 0.1 eV.", "A label such as Nb1 counts that element's sites, in the structure's order.", "The formation energy is relative to bcc Nb and ferromagnetic fcc Ni.", "Our list of phases has no other structure of this formula, so none was compared."], "structure": {"cell": {"a": 3.427, "b": 4.306, "c": 22.309}, "sites": [["Nb", "8i", 0, 0, 0.1949], ["Nb", "8i", 0, 0, 0.4132], ["Ni", "4a", 0, 0, 0]], "relaxed_in": "r²SCAN", "before_relaxation": {"source": "a guess, made by putting other elements into another crystal's structure, and relaxing or resizing it with learned potentials", "space_group": "Fmmm", "cell": {"a": 3.436, "b": 4.397, "c": 22.239}, "sites": [["Nb", "8i", 0, 0, 0.1953], ["Nb", "8i", 0, 0, 0.4124], ["Ni", "4a", 0, 0, 0]]}}, "values": {"formation_energy_eV_per_atom": -0.042, "energy_above_hull_meV_per_atom": 59, "cohesive_energy_eV_per_atom": 6.12, "band_gap_eV": 0.0, "states_at_fermi_level_per_eV_per_atom": 0.96, "unenhanced_sommerfeld_coefficient_mJ_per_K2_per_mol_of_atoms": 2.25, "density_g_per_cm3": 8.68, "volume_Å3_per_atom": 16.46, "magnetic_order": "none", "dimensions_of_bonding": 3, "is_polar": false, "nearest_neighbours_Å": {"Nb–Ni": 2.59, "Nb–Nb": 2.75}, "neighbours": {"Nb1": "14 Nb at 2.75 to 3.43 Å", "Nb2": "4 Ni (2 at 2.59 and 2 at 2.90 Å) and 10 Nb at 2.75 to 3.43 Å", "Ni": "8 Nb (4 at 2.59 and 4 at 2.90 Å) and 4 Ni at 2.75 Å [cuboctahedron]"}, "lowest_mixture_of_other_formulas": [{"formula": "Nb2Ni", "space_group": "I4/mcm", "share_of_atoms": 0.6, "formation_energy_eV_per_atom": -0.169, "structure_is_by_analogy": true}, {"formula": "Nb", "share_of_atoms": 0.4}], "energy_above_that_mixture_meV_per_atom": 59}, "notes_on_the_results": {"notes": ["The relaxed crystal is itself among the listed phases, one built by analogy with a form of Nb₄Pd.", "No lower state came from starting with parallel or opposed spins."]}, "run_times": {"relaxation_and_ground_state": ["The learned potential PET-OMat, first guess at the structure, which DFT may not use (5 atoms): 12 s on 4 vCPUs (AMD EPYC).", "r²SCAN single point, 17 runs: from 7 s (5 atoms, 384 k-points, light settings) to 21 s (10 atoms, 200 k-points, spin-polarised, light settings) on 4 vCPUs (AMD EPYC), summing to 3.2 min.", "r²SCAN single point (10 atoms, 384 k-points, spin-polarised, light settings): 29 s on 16 vCPUs (AMD EPYC).", "r²SCAN relaxation (5 atoms, 495 k-points, 6 steps): 17 s on 4 vCPUs (AMD EPYC).", "r²SCAN relaxation (5 atoms, 1,152 k-points, 6 steps): 21 s on 16 vCPUs (Intel Xeon).", "r²SCAN single point with band energies (5 atoms, 585 k-points, bands at 447 k-points): 18 s on 4 vCPUs (AMD EPYC).", "Together these used 29 vCPU-minutes."]}}